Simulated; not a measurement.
{"material": "amorphous Ta₉₁Ti₉ oxide", "nominal_atomic_percent": {"O": 71.06, "Ta": 26.34, "Ti": 2.6}, "how_its_cells_were_made": "The learned potential PET-MAD-S 1.6 cooled 6 melts of about 99 atoms (starting temperature 3700 to 4500 K) at 81 to 99 K/ps, with its pressure corrected to DFT's, to 45% of their starting temperature, and then to 300 K in a few ps. VASP, in r²SCAN+rVV10 without spin, then relaxed each glass's atoms and volume at 0 K. Springs kept the hot anions from pairing. So fast a quench leaves more disorder than a real glass has, and the composition may really crystallise or unmix.", "cell": "Number 4 of 6. One cell's values scatter about the glass's.", "atoms_in_the_cell": {"O": 69, "Ta": 26, "Ti": 2}, "structure": {"method": "A learned potential's quench, last relaxed in r²SCAN+rVV10 by our DFT code.", "cubic_cell_side_angstrom": 10.968, "positions_angstrom": {"O": [[1.04, 2.86, 3.31], [4.06, 10.34, 6.37], [1.03, 8.98, 8.32], [2.66, 8.35, 0.68], [4.28, 10.64, 0.94], [2.58, 5.49, 7.06], [3.57, 9.68, 9.45], [0.53, 4.16, 1.38], [3.78, 7.89, 7.55], [8.28, 6.99, 5.86], [5.89, 8.74, 5.41], [9.83, 1.35, 9.36], [4.55, 1.56, 4.4], [8.34, 5.4, 2.21], [0.94, 6.18, 4.86], [7.91, 7.72, 0.7], [0.0, 6.14, 7.5], [7.56, 6.21, 9.67], [10.88, 7.21, 10.8], [2.58, 4.42, 4.61], [10.74, 9.27, 5.49], [0.99, 6.65, 2.35], [5.66, 5.24, 1.22], [9.49, 4.04, 8.47], [8.67, 2.05, 6.78], [0.18, 3.44, 6.13], [4.92, 5.22, 7.57], [4.15, 10.03, 3.65], [8.32, 4.41, 5.13], [2.16, 1.27, 5.31], [5.34, 8.01, 1.62], [1.93, 6.56, 9.33], [5.62, 4.04, 5.22], [2.99, 4.71, 1.98], [8.34, 10.05, 6.88], [10.14, 1.05, 4.26], [2.47, 1.06, 2.28], [8.49, 2.56, 2.58], [4.59, 7.21, 10.09], [7.27, 1.69, 4.63], [0.18, 9.76, 0.29], [6.27, 3.52, 10.01], [8.88, 0.03, 1.51], [4.72, 2.48, 1.61], [10.3, 4.77, 3.48], [2.48, 0.55, 7.89], [6.71, 8.13, 8.15], [7.05, 6.92, 3.58], [1.1, 2.89, 8.55], [6.32, 0.43, 2.48], [8.76, 9.98, 10.04], [6.23, 9.34, 10.35], [10.92, 0.89, 6.68], [0.61, 9.21, 2.79], [4.23, 1.98, 9.32], [2.16, 8.85, 5.79], [10.45, 1.92, 1.07], [3.99, 4.57, 9.77], [1.27, 0.93, 10.66], [8.83, 3.99, 0.07], [9.35, 7.93, 8.66], [2.72, 7.88, 3.68], [8.4, 10.21, 4.26], [5.71, 1.92, 6.99], [3.59, 3.09, 6.93], [4.37, 6.66, 5.12], [2.55, 2.97, 0.08], [7.02, 3.9, 7.72], [9.97, 7.4, 3.87]], "Ta": [[3.93, 1.32, 6.09], [7.78, 8.33, 9.83], [4.08, 4.96, 5.72], [3.93, 8.65, 4.94], [0.94, 8.19, 1.15], [7.24, 3.05, 5.86], [4.38, 0.65, 2.56], [6.7, 6.74, 1.77], [3.67, 6.31, 8.77], [4.52, 8.97, 0.09], [5.18, 3.34, 8.34], [1.34, 2.24, 1.36], [0.87, 8.12, 4.3], [10.21, 2.4, 7.87], [9.53, 3.85, 1.81], [2.81, 9.54, 7.78], [0.16, 7.42, 8.91], [8.02, 0.7, 3.1], [8.73, 6.07, 4.13], [9.67, 10.72, 5.7], [4.25, 4.03, 0.76], [2.32, 1.78, 9.35], [9.96, 0.16, 10.95], [7.88, 4.45, 9.46], [1.34, 4.94, 3.14], [7.34, 8.47, 6.48]], "Ti": [[0.97, 5.15, 6.39], [0.6, 2.02, 4.96]]}}, "density": {"method": "The volume that VASP's r²SCAN+rVV10 gave after the learned potential's quench.", "known_error": "It was 4% from the measured density (root mean square) in 45 oxide glasses and dense films.", "g_per_cm3": 7.43}, "thermal_conductivity": {"method": "Calculated by the harmonic theory of Allen and Feldman, in r²SCAN+rVV10 without spin, by our plane-wave PAW DFT code. That relaxed the cell's atoms again at its volume, to 0.003 eV/Å, and found its force constants by perturbation theory, at 500 eV and Γ. They were interpolated to 4×4×4 wavevectors, with the long-ranged forces of the Born charges. A mode's diffusivity sums its couplings to the others by the heat flux, and we gave that sum's delta function a Gaussian's standard deviation of 1.2 meV, which is four spacings of the lower half of the modes. The modes have Bose–Einstein statistics, and the structure is frozen at every temperature. Anharmonicity, the long free paths of sound waves, any electrons' heat and a film's interfaces are left out.", "known_error": "It usually reads low, and it failed its check on films. For about 55 bulk oxide glasses at room temperature, it gave a median 0.8 of the measured value, and 0.65 to 1.1 for eight in ten. About a quarter of those were measured as diffusivities, which we multiplied by our own heat capacities. For 19 oxide and nitride films the median was 0.8 too, but that range was 0.5 to 1.6, and it predicted the changes between one laboratory's films no better than assuming none. In–Zn and In–Ga–Zn oxides read 0.45 to 0.75, and no oxide of Hf or Zr could be checked. Other temperatures are nearly unchecked, and the cold values can be much lower still, as Si₃N₄'s was at 100 K.", "cautions": ["Some of these results are doubtful; see the notes after them."], "at_300_k_w_per_m_k": 0.705, "along_x_y_and_z_at_300_k_w_per_m_k": [0.743, 0.664, 0.708], "by_temperature_w_per_m_k": {"100 K": 0.375, "150 K": 0.503, "200 K": 0.593, "250 K": 0.657, "300 K": 0.705, "400 K": 0.768, "500 K": 0.805, "600 K": 0.828}, "notes_on_the_results": {"cautions": ["In this cell, some interpolated modes away from Γ are imaginary, and are left out."]}}, "dielectric_response": {"method": "Perturbation theory in r²SCAN+rVV10 by our DFT code, on a shifted 2×2×2 mesh, with the ions' part from the harmonic modes at Γ. One soft mode can dominate that part in a cell.", "known_error": "These weren't themselves checked against measurements. In 356 oxide cells both constants were a median 2% above those of a method in VASP, whose static constant erred by about 25% against measured oxides. That one was 1.6 to 1.8 times too high for five of nine films with much La or Zr, and only 0.4 to 0.6 of the four highest measured constants, those of Nb₂O₅, SrTa₂O₆, LaLuO₃ and a bismuth borate.", "electronic_dielectric_constant": 4.45, "static_dielectric_constant": 22.1, "mean_born_charges_e": {"O": -2.55, "Ta": 6.41, "Ti": 4.67}}, "run_times": ["r²SCAN+rVV10 relaxation, perturbation theory with a field and Allen–Feldman sums in our DFT code (97 atoms): 611 s on 16 vCPUs (AMD EPYC)."]}